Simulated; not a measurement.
{"formula": "Ba3Pd2Ga9", "space_group": "Immm", "property": "plasma frequency and Fermi velocity", "method": {"name": "r²SCAN", "program": "The DFT code and BoltzTraP2 26.3.1", "known_error": "In our tests on 28 metals, its plasma frequencies missed the measured ones by 13% in the median and were mostly too high, most of all in the magnets Fe and FeSn, at 1.7 and 2.6 times the measured."}, "notes": ["BoltzTraP2 interpolated the bands from 2106 irreducible k-points. The sums over the Fermi surface are at 300 K, without spin–orbit coupling. The plasma frequency is Drude's, unscreened. All electrons are taken to have one mean free path λ, which isn't calculated. Correlations that make electrons heavier are left out."], "values": {"plasma_frequency_eV": 3.3, "rms_fermi_velocity_1e5_m_per_s": 5.03, "resistivity_times_mean_free_path_1e-16_ohm_m2": 25.1, "lowest_plasma_frequency_eV": 3.03, "highest_plasma_frequency_eV": 3.69, "resistivity_times_mean_free_path_along_best_axis_1e-16_ohm_m2": 21.7, "resistivity_times_mean_free_path_along_worst_axis_1e-16_ohm_m2": 27.8}, "structure": {"cell": {"a": 4.379, "b": 11.536, "c": 12.682}, "sites": [["Ba", "2a", 0, 0, 0], ["Ba", "4i", 0, 0, 0.298], ["Pd", "4h", 0, 0.2203, 0.5], ["Ga", "2d", 0.5, 0, 0.5], ["Ga", "8l", 0, 0.2959, 0.1125], ["Ga", "8l", 0, 0.3203, 0.3221]], "relaxed_in": "r²SCAN", "starting_structure": "a calculated one from the Alexandria database"}, "ground_state": {"method": "r²SCAN", "program": "dft", "energy_above_hull_meV_per_atom": 74, "magnetic_order": "none"}, "notes_on_the_results": {"notes": ["The plasma frequency is 3.69 eV along a, 3.15 along c and 3.03 along b, with a root mean square of 3.30. On their own k-mesh, these sums have 0.38 states per eV and atom at the Fermi level.", "The resistivity times λ is 21.7 × 10⁻¹⁶ Ω m² along a, 26.9 along b and 27.8 along c, with a harmonic mean of 25.1."]}, "run_times": {"this_property": ["r²SCAN single point with band energies, 10 runs (14 atoms, 135 k-points): from 8 s (bands at 54 k-points) to 1.9 min (bands at 1,053 k-points) on 16 vCPUs, summing to 8.7 min.", "BoltzTraP2, band interpolation and Boltzmann transport, 5 runs (14 atoms): from 3 s (6 bands, 54 irreducible k-points) to 31 s (7 bands, 2,106 irreducible k-points) on 4 vCPUs (AMD EPYC), summing to 49 s.", "Together these used 2.4 vCPU-hours."]}}